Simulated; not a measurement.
{"formula": "TiTaFe2", "space_group": "P4/mmm", "property": "relaxed structure and formation energy", "method": {"name": "r²SCAN", "program": "dft", "known_error": "On magnetic metals in our tests, it missed measured formation enthalpies by 0.08 eV per atom and volumes by 2% on average. Its competing phases and elements may have used any of our builds. Put on one zero, their energies agreed within 0.13 meV per atom in nine of ten, but about one magnetic run in fifty ended in another state."}, "notes": ["A learned potential took the relaxation's first steps, and DFT finished it. No distortion of lower symmetry was looked for, except any that an order of spins or orbitals brings, so the crystal may be unstable against one.", "The values with spin–orbit coupling rest on a further run, with no atom moved and the spins started along c. All the others leave it out.", "The hull is built from a list of measured and predicted phases of these elements, in the same method. Most of those were relaxed by a learned potential and then loosely by DFT, which in a few left the potential's cell as it was.", "In our tests the cohesive energies of 22 transition metals missed by 0.4 eV per atom on average, and a compound carries its elements' errors in proportion.", "The states at the Fermi level are averaged over about 0.1 eV.", "The formation energy is relative to ω-Ti (lower in r²SCAN than its usual form), bcc Ta and ferromagnetic bcc Fe.", "r²SCAN puts the magnetic metals Cr, Fe and Co too low in energy beside many of their compounds, so one that has been made can seem unstable, most of all where that element is among its competing phases. In our tests, the formation energies of CoSb, Co₂P, Zr₂Co, HfCo₂, FeGe, FeSi and Cr₃Si lay about 0.1 to 0.2 eV per atom above measured ones, but those of Pt's alloys with Cr or Fe (CrPt₃, FePt, FePt₃ and Fe₃Pt) lay about as far below.", "r²SCAN can give a metal moments that are too large, or that the real one lacks, and can choose the wrong order."], "caution": "Some of these results are doubtful; see the notes after them.", "values": {"formation_energy_eV_per_atom": -0.135, "energy_above_hull_meV_per_atom": 31, "cohesive_energy_eV_per_atom": 5.63, "band_gap_eV": 0.0, "states_at_fermi_level_per_eV_per_atom": 0.54, "unenhanced_sommerfeld_coefficient_mJ_per_K2_per_mol_of_atoms": 1.27, "density_g_per_cm3": 10.25, "volume_Å3_per_atom": 13.79, "magnetic_order": "ferrimagnetic", "kind_of_order_is_decided_in_this_method": true, "net_moment_μB_per_formula_unit": 1.07, "formation_energy_with_spin_orbit_eV_per_atom": -0.143, "band_gap_with_spin_orbit_eV": 0.0, "states_at_fermi_level_with_spin_orbit_per_eV_per_atom": 0.56, "dimensions_of_bonding": 3, "is_polar": false, "nearest_neighbours_Å": {"Ta–Fe": 2.62, "Ti–Fe": 2.62}, "neighbours": {"Ti": "8 Fe at 2.62 Å, 2 Ti at 3.02 Å and 4 Ta at 3.02 Å", "Ta": "8 Fe at 2.62 Å, 2 Ta at 3.02 Å and 4 Ti at 3.02 Å", "Fe": "4 Ti at 2.62 Å, 4 Ta at 2.62 Å and 6 Fe at 3.02 Å"}, "lowest_mixture_of_other_formulas": [{"formula": "TiFe2", "space_group": "Fd-3m", "share_of_atoms": 0.75, "formation_energy_eV_per_atom": -0.218, "structure_is_by_analogy": true}, {"formula": "Ta", "space_group": "P-42_1m", "share_of_atoms": 0.25, "formation_energy_eV_per_atom": -0.01, "lies_below_the_elements_reference": true, "structure_is_from": "the Materials Project"}], "energy_above_that_mixture_meV_per_atom": 31}, "structure": {"cell": {"a": 4.276, "c": 3.017}, "sites": [["Ti", "1a", 0, 0, 0], ["Ta", "1c", 0.5, 0.5, 0], ["Fe", "2e", 0, 0.5, 0.5]], "relaxed_in": "r²SCAN", "before_relaxation": {"source": "a calculated one from the Alexandria database", "space_group": "P4/mmm", "cell": {"a": 4.259, "c": 3.018}, "sites": [["Ti", "1a", 0, 0, 0], ["Ta", "1c", 0.5, 0.5, 0], ["Fe", "2e", 0, 0.5, 0.5]]}}, "notes_on_the_results": {"notes": ["The TiFe₂ in the mixture lies 7 meV per atom below a measured form, which is in space group P6_3/mmc (COD 1539904).", "Another structure of this formula, one from the Materials Project in space group Fm-3m, lies 2 meV per atom below the crystal, which counts as a tie, and has nearly the same volume."]}, "run_times": {"relaxation_and_ground_state": ["The learned potential PET-OMat, first guess at the structure, which DFT may not use (4 atoms): 6 s on 4 vCPUs (Intel Xeon).", "r²SCAN single point, 3 runs (4 atoms, spin-polarised): from 12 s (160 k-points) to 35 s (784 k-points, light settings) on 4 vCPUs (Intel Xeon), summing to 64 s.", "r²SCAN relaxation (4 atoms, 686 k-points, spin-polarised, 6 steps): 19 s on 4 vCPUs (Intel Xeon).", "r²SCAN relaxation, 4 runs (spin-polarised): from 10 s (4 atoms, 648 k-points, 5 steps) to 24 s (4 atoms, 3,840 k-points, 6 steps) on 16 vCPUs, summing to 66 s.", "r²SCAN single point, 17 runs (light settings): from 7 s (4 atoms, 686 k-points, spin-polarised) to 51 s (8 atoms, 400 k-points, spin-polarised) on 4 vCPUs (Intel Xeon), summing to 5.2 min.", "r²SCAN single point, 2 runs (8 atoms, spin-polarised): 13 s (8×8×8 k-mesh, light settings) and 17 s (1,920 k-points) on 16 vCPUs.", "r²SCAN single point with band energies (4 atoms, 3,840 k-points, bands at 354 k-points, spin-polarised): 19 s on 16 vCPUs (Intel Xeon).", "r²SCAN single point with density of states (4 atoms, 2,662 k-points, spin-polarised): 61 s on 4 vCPUs (Intel Xeon).", "r²SCAN+SOC single point with density of states (4 atoms, 2,662 k-points): 27 s on 16 vCPUs (Intel Xeon).", "Together these used 69 vCPU-minutes."]}}